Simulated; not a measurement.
{"formula": "CaSnS2", "space_group": "Pmn2_1", "property": "spin–orbit splittings at the band edges", "method": {"name": "r²SCAN with spin–orbit coupling", "program": "dft", "known_error": "In our tests on 11 semiconductors with no atom heavier than tellurium, r²SCAN's split-off energies were typically 5% under the measured ones (in Carrier and Wei, arXiv:cond-mat/0403409), while its gaps are usually too narrow, and its spin splittings have had only one test against measurement (Sakano et al., arXiv:1205.3005)."}, "notes": ["The bands, and so the gap, were made self-consistent with spin–orbit coupling, with no atom moved.", "The ground state's gap with the coupling is from another run, whose band edges were sought in another way.", "Coordinates of k are in the reciprocal axes of the conventional cell."], "values": {"r²SCAN_gap_without_the_coupling_eV": 0.78, "r²SCAN_gap_with_the_coupling_eV": 0.7, "valence_top_at": "near k = (0, 0.5, 0.48)", "conduction_bottom_at": "near k = (0.02, 0, 0.49)", "valence_spin_splitting_meV": 1, "conduction_spin_splitting_meV": 50}, "structure": {"cell": {"a": 4.065, "b": 11.658, "c": 4.105}, "sites": [["Ca", "2a", 0, 0.1232, 0], ["Sn", "2a", 0, 0.6338, 0.0222], ["S", "2a", 0, 0.3614, 0.9684], ["S", "2a", 0, 0.8775, 1.0016]], "relaxed_in": "r²SCAN", "starting_structure": "a calculated one from the Open Quantum Materials Database"}, "ground_state": {"method": "r²SCAN", "program": "dft", "energy_above_hull_meV_per_atom": 63, "magnetic_order": "none"}, "notes_on_the_results": {"notes": ["Without the coupling, neither edge is a threefold level that lies clear of the other bands, so no split-off energy is given.", "Spins at the valence edge: the band's two branches lie within 1 meV of each other. The edge lies 0.025 Å⁻¹ from the zone-boundary point k = (0, 0.5, 0.5), where time reversal makes them meet, and 19 meV higher than the band there. That is more than the splitting, so the edge has been moved by something else, and no linear coefficient describes it.", "Spins at the conduction edge: the next level's spin isn't opposed to the edge's. The edge and the nearest level with an opposed spin lie 50 meV apart. The edge lies 0.031 Å⁻¹ from the zone-boundary point k = (0, 0, 0.5), where time reversal makes them meet, and 24 meV lower than the band there. At that point the level is fourfold, or nearly, so no one linear coefficient describes it. In the directions that were tried, a step of 0.004 Å⁻¹ parts the two levels nearest the gap as an α of up to 0.63 eV Å would, which doesn't count.", "The remaining notes are on the crystal's structure and ground state.", "Another structure of this formula, one built by analogy with a form of BaSnS₂, in space group P2_1/c, lies 21 meV per atom below the crystal.", "At its size, the gap in r²SCAN is typically 20 to 40% too narrow, by our tests, and can be under half the real one."]}, "run_times": {"this_property": ["r²SCAN+SOC single point with band energies (8 atoms, 50 k-points, with a search for the band edges over many further k-points): 14 s on 16 vCPUs (AMD EPYC)."]}}